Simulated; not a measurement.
{"formula": "IrO2", "space_group": "P4_2/mnm", "property": "relaxed structure and ground state", "method": {"name": "BLYP", "program": "dft", "in_general": "The crystal is relaxed with density functional theory in a plane-wave PAW code, using BLYP, a GGA functional, with spin. DFT starts from a learned potential's guess (PET-MAD or PET-OMat) where that lies near the starting structure, and from the starting structure too where the guess goes far. A few collinear magnetic orders are tried wherever a moment survives, and the relaxation keeps the starting symmetry unless such an order lowers it. All this is at 0 K, for perfectly ordered crystals, without zero-point energy, spin–orbit coupling, a Hubbard U or long-range dispersion forces."}, "structure": {"cell": {"a": 4.59, "c": 3.214}, "sites": [["Ir", "2a", 0, 0, 0], ["O", "4f", 0.3082, 0.3082, 0]], "relaxed_in": "BLYP", "starting_structure": "a measured one from the Crystallography Open Database", "before_relaxation": {"space_group": "P4_2/mnm", "cell": {"a": 4.505, "c": 3.159}, "sites": [["Ir", "2a", 0, 0, 0], ["O", "4f", 0.3077, 0.3077, 0]]}}, "values": {"volume_Å3_per_atom": 11.28, "density_g_per_cm3": 11.0, "formation_energy_eV_per_atom": -0.901, "band_gap_eV": 0.0, "magnetic_order": "none"}, "measured": ["Measured at an unlisted temperature: a = 4.505 Å and c = 3.159 Å (Bolzan et al., Acta Crystallographica B, 1997; COD 2101854). The relaxed volume is 5.6% larger. In the measured cell, the relaxed fractional coordinates put every atom within 0.01 Å of its measured place."], "notes_on_the_results": {"notes": ["Relaxed IrO₂: space group P4_2/mnm, 6 atoms in the primitive cell, 11.28 Å³ per atom, 11.00 g/cm³", "Neighbours: Ir has 6 O (2 at 2.00 and 4 at 2.03 Å) [IrO₆ octahedron, angles 76 to 104°]. O has 3 Ir (1 at 2.00 and 2 at 2.03 Å). The shortest Ir–Ir distance is 3.21 Å.", "Formation energy: −0.901 eV per atom, from fcc Ir (space group Fm-3m) and O₂ molecules.", "Magnetism: no moments. No lower state came from starting with parallel or opposed spins. The first, coarse run had moments, which died in the relaxation.", "Band gap (BLYP): none, so it is a metal. The density of states at the Fermi level, averaged over about 0.1 eV, is 0.54 per eV per atom."]}, "run_times": {"this_calculation": ["BLYP single point, 14 runs: from 3 s (6 atoms, 250 k-points, spin-polarised, light settings) to 9 s (12 atoms, 150 k-points, spin-polarised, light settings) on 4 vCPUs, summing to 67 s.", "BLYP relaxation, 2 runs (6 atoms, 588 k-points, spin-polarised, 6 steps): 7 s each on 4 vCPUs (AMD EPYC).", "BLYP single point with band energies (6 atoms, 648 k-points, bands at 273 k-points): 4 s on 4 vCPUs (AMD EPYC).", "Together these used 5.7 vCPU-minutes."]}}